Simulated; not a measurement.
{"formula": "PtGeSe", "space_group": "Pca2_1", "property": "Pockels effect", "method": {"name": "r²SCAN perturbation theory for χ⁽²⁾, the Raman tensors, the Born charges and the vibrations at Γ, in a clamped cell at 0 K and at low optical frequency", "program": "The DFT code, with our own scripts for combining those by Veithen, Gonze and Ghosez's formula", "known_error": "In our tests on three crystals whose gaps in r²SCAN are under 1.5 eV, CdSe's r was 0.9 times the measured one, GaAs's 1.4 times, and CuCl's had the wrong sign."}, "notes": ["r is in Voigt's notation, with x, y and z along a, b and c. Symmetry gives the entries that aren't listed, and all change sign in the inverted crystal.", "Each largest value is over all polarisations of the light and directions of the field. The field's sense, which isn't given, is the one that makes r positive, and its parts' signs follow that.", "A field E changes the refractive index n by −n³rE/2.", "The values leave out spin–orbit coupling."], "values": {"largest_r_pm_per_V": 0.92, "largest_n3r_pm_per_V": 76.5, "largest_n3r_over_the_permittivity_along_the_field_pm_per_V": 2.99, "of_the_largest_r": {"light_polarised": "along b", "field": "along c", "electrons_part_pm_per_V": 0.18, "ions_part_pm_per_V": 0.74, "clamped_permittivity_along_the_field": 25.6, "vibrations_that_give_most": [{"frequency_cm-1": 236, "part_pm_per_V": 0.34, "kinetic_energy": "63% on Ge, 25% on Pt and 12% on Se"}, {"frequency_cm-1": 101, "part_pm_per_V": 0.29, "kinetic_energy": "65% on Pt, 19% on Ge and 16% on Se"}, {"frequency_cm-1": 226, "part_pm_per_V": -0.17, "kinetic_energy": "67% on Ge, 20% on Pt and 14% on Se"}]}, "r_pm_per_V": {"r23": -0.92, "r33": -0.72, "r51": 0.44, "r13": 0.23, "r42": -0.22}, "electrons_parts_pm_per_V": {"r23": -0.18, "r33": -1.23, "r51": 0.39, "r13": 0.39, "r42": -0.18}, "ions_parts_pm_per_V": {"r23": -0.74, "r33": 0.51, "r51": 0.05, "r13": -0.16, "r42": -0.04}, "refractive_indices_for_light_polarised": {"along a": 4.367, "along b": 4.361, "along c": 4.398}}, "structure": {"cell": {"a": 6.054, "b": 6.111, "c": 6.025}, "sites": [["Pt", "4a", -0.0095, 0.2605, 0], ["Ge", "4a", 0.1177, 0.6253, 0.1212], ["Se", "4a", 0.1166, 0.1368, 0.3886]], "relaxed_in": "r²SCAN", "starting_structure": "a measured one from the Crystallography Open Database"}, "ground_state": {"method": "r²SCAN", "program": "dft", "energy_above_hull_meV_per_atom": 0, "magnetic_order": "none"}, "notes_on_the_results": {"notes": ["The electrons' response keeps r²SCAN's own gap, which is about 1.1 eV on its k-mesh, though a mesh can miss the band edges. The cell is clamped, as above its acoustic resonances, so the part that a piezoelectric strain adds is left out.", "The product n³r is largest for about the same light and field as r.", "The ratio of n³r to the clamped permittivity along the field is largest for about the same light and field as r.", "The remaining notes are on the crystal's structure and ground state.", "At its size, the gap in r²SCAN is typically 20 to 40% too narrow, by our tests, and can be under half the real one."]}, "run_times": {"this_property": ["r²SCAN DFPT Raman tensors and χ⁽²⁾ with their ground state (12 atoms, 4×4×4 k-mesh, 10×10×10 k-mesh for the density and further k-points of its own for the field's response): 10 min on 16 vCPUs (AMD EPYC).", "r²SCAN DFPT Γ-point phonons, permittivity and Born charges with their ground state (12 atoms, 96 k-points, 8×8×8 k-mesh for the density and further k-points of its own for the field's response): 3.2 min on 16 vCPUs (AMD EPYC).", "Together these used 3.6 vCPU-hours."]}}